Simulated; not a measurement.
{"formula": "FeIrSi", "space_group": "Pnma", "property": "electric field gradients and quadrupole couplings", "method": {"name": "r²SCAN", "program": "dft", "known_error": "These runs use the DFT code's usual PAW data, as the ground state did."}, "notes": ["The gradients are for atoms at rest. Vzz is the tensor's principal value of largest size. A coupling is the size of eQVzz/h, for the isotope's tabulated quadrupole moment Q (Stone, IAEA, INDC(NDS)-0833, 2021).", "Spin–orbit coupling is left out, which can move the gradients at and beside Ir. In our tests it moved some heavy elements' by next to nothing, and Bi's in Bi₂Se₃ by over half.", "The gradients are those of the magnetic state, whose order, uneven filling of the orbitals or slight distortion can give a site a gradient or an asymmetry that the structure's symmetry forbids. Where it makes a site's atoms differ, the largest is given. An NQR line leaves out the hyperfine field of that order, which would split it.", "The remaining notes are on the crystal's structure and ground state.", "r²SCAN puts the magnetic metals Cr, Fe and Co too low in energy beside many of their compounds, so one that has been made can seem unstable, most of all where that element is among its competing phases.", "r²SCAN can give a metal moments that are too large, or that the real one lacks, and can choose the wrong order."], "caution": "Some of these results are doubtful; see the notes after them.", "structure": {"cell": {"a": 5.024, "b": 3.915, "c": 7.728}, "sites": [["Fe", "4c", 0.0467, 0.25, 0.2322], ["Ir", "4c", 0.193, 0.25, 0.562], ["Si", "4c", 0.1957, 0.25, 0.888]], "relaxed_in": "r²SCAN", "starting_structure": "a calculated one from the Alexandria database"}, "values": {"sites": {"Fe": {"Vzz_1e21_V_per_m2": -4.89, "asymmetry": 0.65}, "Ir": {"Vzz_1e21_V_per_m2": 8.65, "asymmetry": 0.17, "Vzz_axis": "along a (towards a neighbouring Si)", "isotope": "191Ir", "quadrupole_coupling_size_MHz": 171, "highest_NQR_line_MHz": 85.8}, "Si": {"Vzz_1e21_V_per_m2": 2.92, "asymmetry": 0.41}}}, "ground_state": {"method": "r²SCAN", "program": "dft", "energy_above_hull_meV_per_atom": 101, "magnetic_order": "ferromagnetic"}, "notes_on_the_results": {"notes": ["By Löwdin's projections in the DFT code, Ir's d orbitals hold 8.16 electrons, and dxy + dx²−y² − (dxz + dyz)/2 − dz² is +0.01, with z along the axis of Vzz. These counts move charge from anions to cations, so they compare only between sites with like neighbours, and to about 0.03 electron. A positive imbalance makes Vzz more positive, but uneven p orbitals, which aren't counted, often outweigh it.", "The gradient at Ir is less sure than the known error says.", "At Fe and Si, a coarser mesh of k-points may change the gradient by up to a quarter, or by 0.04 × 10²¹ V/m² where it is small.", "The remaining notes are on the crystal's structure and ground state.", "Another structure of this formula, one built by analogy with a form of MnIrSi, in space group Pnma too but with its atoms arranged differently, lies 29 meV per atom below the crystal."]}, "run_times": {"this_property": ["r²SCAN single point with electric field gradients (12 atoms, 1,188 k-points, spin-polarised): 93 s on 16 vCPUs (Intel Xeon).", "r²SCAN single point with electric field gradients on a coarser k-mesh as a check (12 atoms, 600 k-points, spin-polarised): 2.2 min on 4 vCPUs (Intel Xeon).", "r²SCAN single point (12 atoms, 768 k-points, spin-polarised): 50 s on 16 vCPUs (AMD EPYC).", "Together these used 47 vCPU-minutes."]}}